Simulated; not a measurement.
{"formula": "IrSn3Ge", "space_group": "C2/m", "property": "Mössbauer parameters", "of": {"nucleus": "119Sn"}, "method": {"name": "r²SCAN", "program": "dft", "known_error": "In our tests its isomer shifts missed 27 measured ones by 0.12 mm/s on average, and its splittings were typically a quarter off, and too large for tin(II)."}, "notes": ["The parameters are for atoms at rest. Velocities are for the γ ray of 23.87 keV. The splitting has the sign of eQVzz, for the excited level's tabulated quadrupole moment Q of −132 mb (Stone, IAEA, INDC(NDS)-0833, 2021). A site's number counts its element's sites in the structure's order.", "The isomer shift is against CaSnO₃ or SnO₂, from the density at the nucleus by a straight line that is fitted to the measured shifts of 27 sites. How well it ranks similar crystals hasn't been tested.", "Spin–orbit coupling is left out, which can move the gradients at and beside Ir and Sn. In our tests it moved some heavy elements' by next to nothing, and Bi's in Bi₂Se₃ by over half.", "Where the asymmetry is near 1, the signs and Vzz's axis say little.", "The remaining notes are on the crystal's structure and ground state.", "r²SCAN puts grey tin, the reference for Sn, about 0.1 eV per atom too far below white tin, the metal (against the real difference in Mehl et al., arXiv:2010.07168). So a metal's formation energy can be about 0.1 eV too high for each Sn atom, as our fit to measured intermetallics also finds, with a wide scatter. That changes its energy above the hull only where elemental Sn is a competing phase."], "structure": {"cell": {"a": 10.467, "b": 8.504, "c": 6.389, "beta": 127.81}, "sites": [["Ir", "4i", 0.2366, 0, 0.1161], ["Sn", "4i", 0.4464, 0, 0.6784], ["Sn", "8j", 0.2286, 0.1915, 0.7501], ["Ge", "4i", 0.0562, 0, 0.2601]], "relaxed_in": "r²SCAN", "starting_structure": "a calculated one from the Alexandria database"}, "values": {"sites": {"Sn1": {"isomer_shift_mm_per_s": 2.29, "quadrupole_splitting_mm_per_s": 1.39, "Vzz_1e21_V_per_m2": -15.0, "asymmetry": 0.87, "Vzz_axis": "towards a neighbouring Ir"}, "Sn2": {"isomer_shift_mm_per_s": 2.28, "quadrupole_splitting_mm_per_s": -1.44, "Vzz_1e21_V_per_m2": 16.3, "asymmetry": 0.63, "Vzz_axis": "at 89° to its shortest bond (to Ir)"}}, "mean_isomer_shift_mm_per_s": 2.29}, "ground_state": {"method": "r²SCAN", "program": "dft", "energy_above_hull_meV_per_atom": 131, "magnetic_order": "none"}, "notes_on_the_results": {"notes": ["By Löwdin's projections, Sn1's valence shell holds 1.53 s and 2.47 p electrons, of which the p orbital along the axis of Vzz holds 0.90 electrons, and the two across it 0.78 each on average; Sn2's valence shell holds 1.53 s and 2.41 p electrons, of which the p orbital along the axis of Vzz holds 0.72 electrons, and the two across it 0.84 each on average. These counts move charge from anions to cations, so they compare only between sites with like neighbours, and to about 0.03 electron. In our tests an imbalance of under 0.2 electron followed the gradient poorly. In a few test crystals an s electron was worth about +3.6 mm/s of shift, and a p electron −0.4."]}, "run_times": {"this_property": ["r²SCAN single point with electric field gradients, 2 runs (10 atoms): 21 s (800 k-points) and 58 s (1,872 k-points) on 16 vCPUs.", "r²SCAN single point (10 atoms, 384 k-points): 16 s on 16 vCPUs (AMD EPYC).", "Together these used 25 vCPU-minutes."]}}